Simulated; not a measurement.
{"formula": "MgAs2Se4", "space_group": "R-3m", "property": "effective masses", "method": {"name": "r²SCAN+rVV10 without spin–orbit coupling or phonons, as the bare bands' conductivity masses, averaged over each edge's carriers at 300 K", "program": "The DFT code and BoltzTraP2 26.3.1", "known_error": "In our tests against HSE06 with spin–orbit coupling, r²SCAN's mean masses were 8% off for the electrons of 12 semiconductors and 13% off for the holes of nine, which were mostly too light."}, "notes": ["A carrier's mass is the harmonic mean over directions.", "The distance to the next band is the least at one k-point, among the states within 0.1 eV of the edge.", "Coordinates of k are in the reciprocal axes of the conventional cell."], "caution": "The crystal's structure or ground state is in some doubt; see the notes after the results.", "structure": {"cell": {"a": 3.814, "c": 37.584}, "sites": [["Mg", "3a", 0, 0, 0], ["As", "6c", 0, 0, 0.4227], ["Se", "6c", 0, 0, 0.1267], ["Se", "6c", 0, 0, 0.2917]], "relaxed_in": "r²SCAN+rVV10", "starting_structure": "a calculated one from the Alexandria database"}, "values": {"electron_mass_mₑ": 0.19, "electron_masses_by_direction_mₑ": {"in the ab plane": 0.13, "along c": 1.8}, "electron_density_of_states_mass_mₑ": 0.28, "effective_density_of_conduction_states_at_300_K_per_cm3": 3.6e+18, "conduction_bottom_at": "Γ", "distance_to_the_next_conduction_band_eV": 0.6, "hole_mass_mₑ": 1.4, "hole_masses_by_direction_mₑ": {"in the ab plane": 1.1, "along c": 3.1}, "hole_density_of_states_mass_mₑ": 3.8, "effective_density_of_valence_states_at_300_K_per_cm3": 1.9e+20, "valence_top_at": "near k = (0.02, 0.06, 0.03)", "distance_to_the_next_valence_band_eV": 0.16}, "ground_state": {"method": "r²SCAN+rVV10", "program": "dft", "energy_above_hull_meV_per_atom": 52, "magnetic_order": "none"}, "notes_on_the_results": {"notes": ["The remaining notes are on the crystal's structure and ground state.", "At its size, the gap in r²SCAN+rVV10 is typically 20 to 40% too narrow, by our tests, and can be under half the real one."]}, "run_times": {"this_property": ["r²SCAN+rVV10 single point with band energies, 2 runs (7 atoms, 128 k-points): 7 s (bands at 1 k-point) and 13 s (bands at 49 k-points) on 4 vCPUs (AMD EPYC).", "r²SCAN+rVV10 single point with band energies, 5 runs (7 atoms, 128 k-points): from 8 s (bands at 265 k-points) to 11 s (bands at 320 k-points) on 16 vCPUs (AMD EPYC), summing to 43 s.", "BoltzTraP2, band interpolation and Boltzmann transport (7 atoms, 3 bands, 781 irreducible k-points): 32 s on 4 vCPUs (AMD EPYC).", "Together these used 15 vCPU-minutes."]}}